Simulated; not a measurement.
{"formula": "Sr8Si11", "space_group": "Imm2", "property": "band gap", "method": {"name": "HSE06, without phonons or spin–orbit coupling", "program": "dft", "known_error": "In our tests HSE06 closed several narrow gaps, of up to 0.3 eV, and an optical one of 0.75 eV. A zero can also be false where the real crystal has a lower symmetry."}, "values": {"band_gap_eV": 0.0}, "structure": {"cell": {"a": 4.712, "b": 8.139, "c": 25.536}, "sites": [["Sr", "2a", 0, 0, 0], ["Sr", "2a", 0, 0, 0.2683], ["Sr", "2b", 0, 0.5, -0.0006], ["Sr", "2b", 0, 0.5, 0.2703], ["Sr", "4d", 0, 0.2471, 0.1396], ["Sr", "4d", 0, 0.249, 0.8677], ["Si", "2a", 0, 0, 0.4002], ["Si", "2a", 0, 0, 0.5879], ["Si", "2a", 0, 0, 0.6826], ["Si", "2b", 0, 0.5, 0.4049], ["Si", "2b", 0, 0.5, 0.6824], ["Si", "4d", 0, 0.244, 0.4551], ["Si", "4d", 0, 0.2505, 0.7368], ["Si", "4d", 0, 0.2608, 0.5484]], "relaxed_in": "r²SCAN", "starting_structure": "a guess, made by putting other elements into another crystal's structure, and relaxing or resizing it with learned potentials"}, "ground_state": {"method": "r²SCAN", "program": "dft", "energy_above_hull_meV_per_atom": 27, "band_gap_eV": 0.0, "magnetic_order": "none"}, "run_times": {"this_property": ["HSE06 single point with band energies (19 atoms, 48 k-points, bands at 8 k-points): 38 s on 32 vCPUs (AMD EPYC)."]}}